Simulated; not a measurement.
{"material": "Pb(001) on B-ended TiB₂(0001) (aluminium diboride structure)", "family": "metal films on borides", "design": {"metal": "Pb(001)", "substrate": "TiB2(0001):B"}, "interface": "Pb(001) on B-ended TiB₂(0001) (aluminium diboride structure)", "metal_structure": "fcc", "model": "A clean film on a clean face, at 0 K. It is strained to a common cell with at least six of its atoms to a layer, and never to a smaller one or a multiple of that, even where the two lattices match, so it usually meets the face at many different sites. The work of adhesion is the work to part them, or twice the metal's surface energy if that is less. The contact angle follows from it by the Young–Dupré equation.", "method": "r²SCAN+rVV10 with PAW at 450 eV, in the DFT code. The learned potential PET-MAD searched for the face's reconstruction and the film's placing, and DFT relaxed the lowest that it found, with the ceramic's lower half held and the film's outer layers rigid. There is no dipole correction. Each material's crystal and surface energy, and an insulator's band edges, were calculated once beforehand, and aren't among this design's timed runs.", "check_against_measurements": {"summary": "The work of adhesion was compared with published wetting, mostly read at second hand (Samsonov 1973, Passerone 2006 and 2007, and others). Nearly all is of liquid drops, whose works were divided by 0.78, the median ratio of the liquids' measured tensions to the calculated surface energies. On 18 pairs, changes were 1.21 J/m² off, against 1.36 for predicting none. All 18 were calculated to wet fully, though 13 were measured at over 90°, perhaps on oxidised faces. Each value is then twice the metal's surface energy, whatever the substrate. With one disputed pair, Cu on TiB₂, the method is no better than predicting no change. The height is unchecked. Those pairs are all on TiB₂, ZrB₂ and HfB₂, so the other borides are unchecked, as are films of Sb, Bi and compounds.", "properties": {"work of adhesion": {"bar": "missed, with an error in a change of 1.21 J/m² where at most 0.45 was allowed, and 55% of signs right where 80% were needed", "least_change_taken_as_resolved": "1.3 J/m²"}}}, "work_of_adhesion_J_per_m2": 0.93, "work_to_part_J_per_m2": 2.12, "work_to_part_before_sides_relax_J_per_m2": 2.35, "work_to_part_by_PET_MAD_J_per_m2": 1.27, "given_back_as_sides_relax_J_per_m2": {"film": 0.19, "ceramic": 0.04}, "contact_angle_degrees": 0, "metal_surface_energy_J_per_m2": 0.47, "ceramic_surface_energy_mean_of_both_faces_J_per_m2": 4.68, "first_layer_above_highest_ceramic_atom_angstrom": 2.29, "first_layer_to_nearest_ceramic_atom": {"Pb–Ti": {"least_angstrom": 3.63, "mean_angstrom": 3.97, "film_atoms": 7, "film_atoms_near_the_least": 4, "near_means_within_angstrom": 0.35}, "Pb–B": {"least_angstrom": 2.58, "mean_angstrom": 2.61, "film_atoms": 7, "film_atoms_near_the_least": 7, "near_means_within_angstrom": 0.35}}, "in_the_top_angstrom_of_a_cell_of_the_bare_face": "2 B", "area_angstrom2": 87.0, "film_principal_strains": [0.0568, -0.0412], "angle_as_laid_between_film_shortest_in_plane_bond_and_face_shortest_repeat_degrees": 12.2, "k_mesh": [5, 2, 1], "structure_relaxed_by_PET_MAD": {"cell_angstrom": [[0.0, 5.235, 0.0], [-16.624, -2.618, 0.0], [0.0, 0.0, 29.001]], "elements": ["Ti", "Ti", "Ti", "Ti", "Ti", "Ti", "Ti", "Ti", "Ti", "Ti", "Ti", "B", "B", "B", "B", "B", "B", "B", "B", "B", "B", "B", "B", "B", "B", "B", "B", "B", "B", "B", "B", "B", "B", "Ti", "Ti", "Ti", "Ti", "Ti", "Ti", "Ti", "Ti", "Ti", "Ti", "Ti", "B", "B", "B", "B", "B", "B", "B", "B", "B", "B", "B", "B", "B", "B", "B", "B", "B", "B", "B", "B", "B", "B", "Ti", "Ti", "Ti", "Ti", "Ti", "Ti", "Ti", "Ti", "Ti", "Ti", "Ti", "B", "B", "B", "B", "B", "B", "B", "B", "B", "B", "B", "B", "B", "B", "B", "B", "B", "B", "B", "B", "B", "B", "Pb", "Pb", "Pb", "Pb", "Pb", "Pb", "Pb", "Pb", "Pb", "Pb", "Pb", "Pb", "Pb", "Pb", "Pb", "Pb", "Pb", "Pb", "Pb", "Pb", "Pb", "Pb", "Pb", "Pb", "Pb", "Pb", "Pb", "Pb"], "positions_angstrom": [[-15.112, 0.0, 5.5], [-12.09, 0.0, 5.5], [-13.601, 2.618, 5.5], [-9.067, 0.0, 5.5], [-10.579, 2.618, 5.5], [-6.045, 0.0, 5.5], [-7.556, 2.618, 5.5], [-3.022, 0.0, 5.5], [-4.534, 2.618, 5.5], [-16.624, -2.617, 5.5], [-1.511, 2.618, 5.5], [-15.113, 1.745, 7.03], [-12.09, 1.745, 7.03], [-13.601, -0.872, 7.03], [-9.068, 1.745, 7.03], [-10.579, -0.872, 7.03], [-6.045, 1.745, 7.03], [-7.556, -0.872, 7.03], [-3.022, 1.745, 7.03], [-4.534, 4.363, 7.03], [0.0, 1.745, 7.03], [-1.511, 4.363, 7.03], [-13.601, 0.873, 7.03], [-10.579, 0.873, 7.03], [-12.09, -1.745, 7.03], [-7.556, 0.873, 7.03], [-9.068, 3.49, 7.03], [-4.534, 0.873, 7.03], [-6.045, 3.49, 7.03], [-1.511, 0.873, 7.03], [-3.022, 3.49, 7.03], [-15.113, -1.745, 7.03], [0.0, 3.49, 7.03], [-15.113, 0.0, 8.648], [-12.09, 0.0, 8.648], [-13.601, 2.618, 8.648], [-9.068, 0.0, 8.648], [-10.579, 2.618, 8.648], [-6.045, 0.0, 8.648], [-7.556, 2.618, 8.648], [-3.022, 0.0, 8.648], [-4.534, 2.618, 8.648], [0.0, 0.0, 8.648], [-1.511, 2.618, 8.648], [-15.108, 1.744, 10.256], [-12.09, 1.744, 10.262], [-13.599, -0.873, 10.262], [-9.067, 1.745, 10.252], [-10.58, -0.873, 10.256], [-6.042, 1.744, 10.262], [-7.553, -0.874, 10.256], [-3.023, 1.744, 10.262], [-4.533, 4.362, 10.266], [0.002, 1.745, 10.253], [-1.512, 4.362, 10.256], [-13.599, 0.873, 10.262], [-10.581, 0.873, 10.256], [-12.09, -1.745, 10.262], [-7.553, 0.873, 10.255], [-9.067, 3.489, 10.252], [-4.533, 0.872, 10.265], [-6.042, 3.49, 10.262], [-1.512, 0.873, 10.255], [-3.024, 3.49, 10.261], [-15.109, -1.745, 10.256], [0.002, 3.49, 10.252], [-15.112, -0.001, 11.891], [-12.091, -0.001, 11.913], [-13.596, 2.616, 11.914], [-9.065, -0.0, 11.867], [-10.575, 2.617, 11.891], [-6.047, -0.001, 11.907], [-7.557, 2.617, 11.888], [-3.016, -0.001, 11.904], [-4.532, 2.616, 11.919], [0.002, -0.001, 11.868], [-1.505, 2.617, 11.887], [-15.109, 1.741, 13.43], [-12.086, 1.743, 13.448], [-13.6, -0.874, 13.449], [-9.067, 1.748, 13.427], [-10.577, -0.876, 13.43], [-6.043, 1.741, 13.447], [-7.558, -0.874, 13.445], [-3.02, 1.741, 13.444], [-4.531, 4.363, 13.448], [0.004, 1.748, 13.429], [-1.504, 4.362, 13.446], [-13.6, 0.873, 13.449], [-10.577, 0.875, 13.43], [-12.086, -1.744, 13.447], [-7.557, 0.874, 13.445], [-9.067, 3.487, 13.43], [-4.531, 0.871, 13.447], [-6.042, 3.493, 13.445], [-1.505, 0.873, 13.446], [-3.02, 3.493, 13.441], [-15.108, -1.742, 13.43], [0.005, 3.487, 13.431], [-6.76, 2.622, 15.781], [-4.503, 5.241, 15.91], [-11.702, 2.621, 15.867], [-9.165, 5.238, 15.49], [-16.473, 2.619, 15.497], [-13.913, 5.24, 15.881], [-18.844, 5.238, 15.748], [-6.876, 5.236, 18.485], [-4.491, 2.618, 18.455], [-11.59, 5.234, 18.459], [-9.254, 2.618, 18.406], [-16.35, 5.234, 18.412], [-14.023, 2.618, 18.45], [-18.74, 2.617, 18.486], [-6.87, 2.657, 21.024], [-4.495, 5.274, 21.024], [-11.62, 2.657, 21.024], [-9.245, 5.274, 21.024], [-16.37, 2.657, 21.024], [-13.995, 5.274, 21.024], [-18.744, 5.274, 21.024], [-6.87, 5.274, 23.501], [-4.495, 2.657, 23.501], [-11.62, 5.274, 23.501], [-9.245, 2.657, 23.501], [-16.37, 5.274, 23.501], [-13.995, 2.657, 23.501], [-18.744, 2.657, 23.501]]}, "structure_relaxed_by_DFT": {"cell_angstrom": [[0.0, 5.235, 0.0], [-16.624, -2.618, 0.0], [0.0, 0.0, 29.001]], "elements": ["Ti", "Ti", "Ti", "Ti", "Ti", "Ti", "Ti", "Ti", "Ti", "Ti", "Ti", "B", "B", "B", "B", "B", "B", "B", "B", "B", "B", "B", "B", "B", "B", "B", "B", "B", "B", "B", "B", "B", "B", "Ti", "Ti", "Ti", "Ti", "Ti", "Ti", "Ti", "Ti", "Ti", "Ti", "Ti", "B", "B", "B", "B", "B", "B", "B", "B", "B", "B", "B", "B", "B", "B", "B", "B", "B", "B", "B", "B", "B", "B", "Ti", "Ti", "Ti", "Ti", "Ti", "Ti", "Ti", "Ti", "Ti", "Ti", "Ti", "B", "B", "B", "B", "B", "B", "B", "B", "B", "B", "B", "B", "B", "B", "B", "B", "B", "B", "B", "B", "B", "B", "Pb", "Pb", "Pb", "Pb", "Pb", "Pb", "Pb", "Pb", "Pb", "Pb", "Pb", "Pb", "Pb", "Pb", "Pb", "Pb", "Pb", "Pb", "Pb", "Pb", "Pb", "Pb", "Pb", "Pb", "Pb", "Pb", "Pb", "Pb"], "positions_angstrom": [[-15.112, 0.0, 5.5], [-12.09, 0.0, 5.5], [-13.601, 2.618, 5.5], [-9.067, 0.0, 5.5], [-10.579, 2.618, 5.5], [-6.045, 0.0, 5.5], [-7.556, 2.618, 5.5], [-3.022, 0.0, 5.5], [-4.534, 2.618, 5.5], [-16.624, -2.617, 5.5], [-1.511, 2.618, 5.5], [-15.113, 1.745, 7.03], [-12.09, 1.745, 7.03], [-13.601, -0.872, 7.03], [-9.068, 1.745, 7.03], [-10.579, -0.872, 7.03], [-6.045, 1.745, 7.03], [-7.556, -0.872, 7.03], [-3.022, 1.745, 7.03], [-4.534, 4.363, 7.03], [0.0, 1.745, 7.03], [-1.511, 4.363, 7.03], [-13.601, 0.873, 7.03], [-10.579, 0.873, 7.03], [-12.09, -1.745, 7.03], [-7.556, 0.873, 7.03], [-9.068, 3.49, 7.03], [-4.534, 0.873, 7.03], [-6.045, 3.49, 7.03], [-1.511, 0.873, 7.03], [-3.022, 3.49, 7.03], [-15.113, -1.745, 7.03], [0.0, 3.49, 7.03], [-15.113, 0.0, 8.648], [-12.09, 0.0, 8.648], [-13.601, 2.618, 8.648], [-9.068, 0.0, 8.648], [-10.579, 2.618, 8.648], [-6.045, 0.0, 8.648], [-7.556, 2.618, 8.648], [-3.022, 0.0, 8.648], [-4.534, 2.618, 8.648], [0.0, 0.0, 8.648], [-1.511, 2.618, 8.648], [-15.111, 1.746, 10.257], [-12.091, 1.746, 10.26], [-13.6, -0.872, 10.26], [-9.068, 1.745, 10.253], [-10.58, -0.872, 10.257], [-6.044, 1.746, 10.259], [-7.555, -0.872, 10.256], [-3.024, 1.746, 10.259], [-4.534, 4.364, 10.262], [0.0, 1.746, 10.254], [-1.512, 4.363, 10.256], [-13.6, 0.872, 10.26], [-10.58, 0.872, 10.257], [-12.091, -1.746, 10.26], [-7.555, 0.872, 10.256], [-9.068, 3.49, 10.253], [-4.534, 0.872, 10.262], [-6.044, 3.49, 10.259], [-1.512, 0.872, 10.256], [-3.023, 3.489, 10.259], [-15.111, -1.745, 10.257], [0.0, 3.49, 10.254], [-15.11, 0.001, 11.872], [-12.096, -0.0, 11.892], [-13.595, 2.618, 11.892], [-9.068, 0.0, 11.855], [-10.581, 2.617, 11.872], [-6.043, 0.0, 11.885], [-7.556, 2.618, 11.87], [-3.024, 0.0, 11.884], [-4.534, 2.618, 11.895], [0.001, 0.0, 11.856], [-1.511, 2.618, 11.87], [-15.11, 1.74, 13.422], [-12.088, 1.746, 13.44], [-13.603, -0.872, 13.437], [-9.07, 1.749, 13.416], [-10.58, -0.877, 13.423], [-6.046, 1.743, 13.43], [-7.558, -0.875, 13.434], [-3.023, 1.742, 13.431], [-4.534, 4.366, 13.433], [0.003, 1.749, 13.418], [-1.51, 4.36, 13.436], [-13.602, 0.873, 13.438], [-10.58, 0.878, 13.423], [-12.087, -1.745, 13.438], [-7.557, 0.876, 13.434], [-9.07, 3.487, 13.417], [-4.533, 0.87, 13.433], [-6.045, 3.494, 13.432], [-1.51, 0.876, 13.436], [-3.022, 3.494, 13.429], [-15.11, -1.739, 13.422], [0.004, 3.487, 13.418], [-6.765, 2.62, 15.762], [-4.512, 5.245, 15.908], [-11.733, 2.633, 15.885], [-9.191, 5.242, 15.478], [-16.457, 2.622, 15.489], [-13.918, 5.241, 15.886], [-18.862, 5.249, 15.733], [-6.866, 5.24, 18.376], [-4.498, 2.631, 18.313], [-11.589, 5.25, 18.344], [-9.284, 2.633, 18.321], [-16.337, 5.243, 18.326], [-14.042, 2.631, 18.337], [-18.77, 2.639, 18.38], [-6.869, 2.65, 20.887], [-4.494, 5.268, 20.887], [-11.619, 2.65, 20.887], [-9.244, 5.268, 20.887], [-16.369, 2.65, 20.887], [-13.994, 5.268, 20.887], [-18.743, 5.268, 20.887], [-6.869, 5.268, 23.364], [-4.494, 2.65, 23.364], [-11.619, 5.268, 23.364], [-9.244, 2.65, 23.364], [-16.369, 5.268, 23.364], [-13.994, 2.65, 23.364], [-18.743, 2.65, 23.364]]}, "work_of_adhesion_is_capped": "The calculated work to part is larger than the metal's own work of cohesion, so the work of adhesion is the latter. The work to part is the interface's, and a margin of under about 0.1 J/m² doesn't settle which would break first.", "run_times": ["search of a film's placings with PET-MAD (127 atoms): 56 s on 16 vCPUs (AMD EPYC).", "r²SCAN+rVV10 relaxation of a slab, 5 runs (28 to 127 atoms): 47 to 247 s each on 16 vCPUs (AMD EPYC, Intel Xeon)."]}